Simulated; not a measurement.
{"formula": "Mg2ZnMoO6", "space_group": "R3", "property": "relaxed structure and formation energy", "method": {"name": "r²SCAN", "program": "dft", "known_error": "On oxides and halides in our tests, it missed measured formation enthalpies by 0.07 eV per atom and volumes by 1% on average. Its competing phases and elements may have used any of our builds. Put on one zero, their energies agreed within 0.13 meV per atom in nine of ten, but about one magnetic run in fifty ended in another state."}, "notes": ["A learned potential took the relaxation's first steps, and DFT finished it. No distortion of lower symmetry was looked for, except any that an order of spins or orbitals brings, so the crystal may be unstable against one.", "The hull is built from a list of measured and predicted phases of these elements, in the same method. Most of those were relaxed by a learned potential and then loosely by DFT, which in a few left the potential's cell as it was.", "In our tests the cohesive energies of 22 transition metals missed by 0.4 eV per atom on average, and a compound carries its elements' errors in proportion.", "A label such as Mg1 counts that element's sites, in the structure's order.", "The formation energy is relative to hcp Mg, hcp Zn, bcc Mo and O₂ molecules.", "Our list of phases has no other structure of this formula, so none was compared.", "The gap in r²SCAN is typically 20 to 30% too narrow, by our tests."], "values": {"formation_energy_eV_per_atom": -2.37, "energy_above_hull_meV_per_atom": 47, "cohesive_energy_eV_per_atom": 5.13, "band_gap_eV": 2.62, "gap_is_direct": false, "least_direct_gap_eV": 2.64, "density_g_per_cm3": 4.66, "volume_Å3_per_atom": 10.9, "magnetic_order": "none", "dimensions_of_bonding": 3, "is_polar": true, "nearest_neighbours_Å": {"Mo–O": 1.81, "Zn–O": 1.9, "Mg–O": 2.01}, "neighbours": {"Mg1": "6 O (3 at 2.01 and 3 at 2.18 Å) [MgO₆ octahedron, angles 79 to 103°]", "Mg2": "6 O (3 at 2.07 and 3 at 2.11 Å) [MgO₆ octahedron, angles 77 to 96°]", "Zn": "3 O at 1.90 Å [ZnO₃, with angles of 117°]", "Mo": "6 O (3 at 1.81 and 3 at 2.08 Å) [MoO₆ octahedron, uneven bonds, angles 77 to 104°]", "O1": "1 Mo at 1.81 Å and 2 Mg at 2.11 and 2.18 Å", "O2": "1 Zn at 1.90 Å, 2 Mg at 2.01 and 2.07 Å and 1 Mo at 2.08 Å"}, "shortest_distances_of_other_pairs_Å": {"Mg–Mo": 2.88, "Mg–Zn": 3.18, "Zn–Mo": 3.47, "Mg–Mg": 3.76}, "lowest_mixture_of_other_formulas": [{"formula": "MgMoO4", "space_group": "C2/m", "share_of_atoms": 0.6, "formation_energy_eV_per_atom": -2.492, "structure_is_from": "the Materials Project"}, {"formula": "MgO", "space_group": "Fm-3m", "share_of_atoms": 0.2, "formation_energy_eV_per_atom": -2.973, "structure_is_from": "the Materials Project"}, {"formula": "ZnO", "space_group": "P6_3mc", "share_of_atoms": 0.2, "formation_energy_eV_per_atom": -1.636, "structure_is_from": "the Materials Project"}], "energy_above_that_mixture_meV_per_atom": 47}, "structure": {"cell": {"a": 5.165, "c": 14.15}, "sites": [["Mg", "3a", 0, 0, 0], ["Mg", "3a", 0, 0, 0.4951], ["Zn", "3a", 0, 0, 0.7503], ["Mo", "3a", 0, 0, 0.2918], ["O", "9b", 0.021, 0.3426, 0.9049], ["O", "9b", 0.0477, 0.6746, 0.0602]], "relaxed_in": "r²SCAN", "before_relaxation": {"source": "a calculated one from the Alexandria database", "space_group": "R3", "cell": {"a": 5.239, "c": 14.476}, "sites": [["Mg", "3a", 0, 0, 0], ["Mg", "3a", 0, 0, 0.4962], ["Zn", "3a", 0, 0, 0.7462], ["Mo", "3a", 0, 0, 0.2941], ["O", "9b", 0.0187, 0.3437, 0.9066], ["O", "9b", 0.0492, 0.6772, 0.0613]]}}, "notes_on_the_results": {"notes": ["Through its 6 O, Mg1 shares edges with 3 Mo, and corners with 6 Mg (Mg–O–Mg 127 to 134°) and 3 Zn. Through its 6 O, Mg2 shares a face with 1 Mo, and corners with 6 Mg (Mg–O–Mg 127 to 134°), 3 Zn and 3 Mo. Through its 3 O, Zn shares corners with 6 Mg and 3 Mo. Through its 6 O, Mo shares a face with 1 Mg, edges with 3 Mg, and corners with 3 Mg and 3 Zn.", "No moments survive from a start with parallel spins.", "The band gap is indirect, from a point near k = (0, 0, 0.71) to the zone-boundary point k = (0, 0, 1.5). The least direct gap lies at a point near k = (0, 0, 1.07). Here k is in the reciprocal axes of the conventional cell."]}, "run_times": {"relaxation_and_ground_state": ["The learned potential PET-MAD, first guess at the structure, which DFT may not use (10 atoms): 13 s on 4 vCPUs (Intel Xeon).", "r²SCAN single point, 2 runs (10 atoms): 9 s (98 k-points, spin-polarised) and 14 s (7×7×7 k-mesh) on 4 vCPUs (AMD EPYC).", "r²SCAN relaxation (10 atoms, 98 k-points, 8 steps): 11 s on 4 vCPUs (AMD EPYC).", "r²SCAN single point with band energies, 3 runs (10 atoms, 98 k-points): from 7 s (bands at 7 k-points) to 16 s (bands at 92 k-points) on 4 vCPUs (AMD EPYC), summing to 32 s.", "Together these used 5.3 vCPU-minutes."]}}